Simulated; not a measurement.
{"formula": "Ag5IO6", "space_group": "R-3c", "property": "relaxed structure and ground state", "method": {"name": "r²SCAN+D4", "program": "dft", "in_general": "The crystal is relaxed with density functional theory in a plane-wave PAW code, using r²SCAN+D4, with spin. That is r²SCAN, a meta-GGA functional, with the D4 correction for dispersion forces. DFT starts from a learned potential's guess (PET-MAD or PET-OMat) where that lies near the starting structure, and from the starting structure too where the guess goes far. A few collinear magnetic orders are tried wherever a moment survives, and the relaxation keeps the starting symmetry unless such an order lowers it. All this is at 0 K, for perfectly ordered crystals, without zero-point energy, spin–orbit coupling or a Hubbard U. D4 adds an attraction between pairs of atoms, whose strength goes by their elements, their numbers of neighbours and their estimated charges, and a term for triples. For many elements the pairs' strength can change abruptly with the number of neighbours, which put steps of up to 40 meV per atom in the energies of their measured crystals as we scaled the cells. Such steps turned up with Be, Na, Mg, K, Ca, Cr, Mn, Fe, Co, Ni, Rb, Sr, Tc, Ru, Pd, In, Sn, Cs, Ba, Eu, Re, Os, Tl and Pb, though seldom with some of them. Smaller ones, of up to about 7 meV per atom, also turned up with some of the other elements, most often Mo and W."}, "structure": {"cell": {"a": 5.867, "c": 32.483}, "sites": [["Ag", "12c", 0, 0, 0.1484], ["Ag", "18e", 0.2963, 0, 0.25], ["I", "6b", 0, 0, 0], ["O", "36f", 0.0507, 0.2884, 0.4666]], "relaxed_in": "r²SCAN+D4", "starting_structure": "a measured one from the Crystallography Open Database", "before_relaxation": {"space_group": "R-3c", "cell": {"a": 5.937, "c": 32.147}, "sites": [["Ag", "12c", 0, 0, 0.1555], ["Ag", "18e", 0.3046, 0, 0.25], ["I", "6b", 0, 0, 0], ["O", "36f", 0.033, 0.2779, 0.4659]]}}, "values": {"volume_Å3_per_atom": 13.45, "density_g_per_cm3": 7.84, "formation_energy_eV_per_atom": -0.3, "band_gap_eV": 0.32, "least_direct_gap_eV": 0.38, "magnetic_order": "none"}, "measured": ["Measured at an unlisted temperature: a = 5.937 Å and c = 32.147 Å (Kovalevskiy and Jansen, Zeitschrift für anorganische und allgemeine Chemie, 2006; COD 1509923). The relaxed volume is 1.3% smaller. In the measured cell, the relaxed fractional coordinates put every atom within 0.23 Å of its measured place."], "notes_on_the_results": {"notes": ["Relaxed Ag₅IO₆: space group R-3c, 24 atoms in the primitive cell, 13.45 Å³ per atom, 7.84 g/cm³", "Neighbours: Ag1 has 6 O (3 at 2.45 and 3 at 2.61 Å) and 3 Ag at 2.96 Å. Ag2 has 6 O (2 at 2.19, 2 at 2.77 and 2 at 2.78 Å, the nearest two 162° apart) and 4 Ag (2 at 2.96 and 2 at 3.01 Å). I has 6 O at 1.90 Å [IO₆ octahedron]. O has 1 I at 1.90 Å and 5 Ag at 2.19 to 2.78 Å.", "DFT ends in this structure both from the starting structure and from a learned potential's guess.", "Formation energy: −0.300 eV per atom, from fcc Ag (space group Fm-3m), solid I₂ (space group Cmce) and O₂ molecules.", "Magnetism: no moments. No lower state came from starting with parallel or opposed spins.", "Band gap (r²SCAN+D4): 0.32 eV, indirect, from the zone-boundary point k = (0, 0.5, 1) to Γ. The least direct gap is 0.38 eV, at Γ. Here k is in the reciprocal axes of the conventional cell."]}, "run_times": {"this_calculation": ["r²SCAN+D4 single point, 4 runs (24 atoms): from 8 s (49 k-points, light settings) to 60 s (32 k-points, spin-polarised) on 4 vCPUs, summing to 2.3 min.", "r²SCAN+D4 single point, 4 runs (24 atoms): from 7 s to 33 s (both of those: 200 k-points) on 16 vCPUs, summing to 74 s.", "r²SCAN+D4 relaxation, 2 runs (24 atoms, 5 steps): 6 s (64 k-points) and 7 s (32 k-points) on 16 vCPUs (AMD EPYC).", "r²SCAN+D4 single point with band energies, 3 runs (24 atoms, 81 k-points): from 6 s (bands at 19 k-points) to 9 s (bands at 29 k-points) on 16 vCPUs (AMD EPYC), summing to 22 s.", "Together these used 38 vCPU-minutes."]}}